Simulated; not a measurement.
{"formula": "Pu3BrCl7", "space_group": "P3m1", "property": "magnetic ground state among collinear orders", "method": {"name": "r²SCAN+rVV10", "program": "dft", "known_error": "On compounds of Ce, Yb and the actinides in our tests, it told rightly whether a magnet has a net moment or is an antiferromagnet in 29 of 41, and gave moments to 30 of 43 that have no magnetic order."}, "notes": ["The moments are spins alone, and a site's is that within a sphere whose radius is about 0.4 of its atom's shortest bond.", "The values with spin–orbit coupling rest on a further run, with no atom moved and the spins started along c. All the others leave it out. A small change in an actinide's spin doesn't show that the coupling matters little.", "The polarisation is averaged over about 0.1 eV.", "A partly filled 5f shell has several states in r²SCAN, and a calculation can end in one that is up to 0.1 eV per atom above the lowest, with another gap and another ranking of the magnetic orders. In our tests, r²SCAN's volumes for metals with moments on plutonium ran from 6% too small to 10% too large. In our tests, r²SCAN put plutonium's dihalides, Pu₂Cl₅ and Pu₂Br₅ 50 to 150 meV per atom below mixtures of the metal and the trihalide. That is doubtful, since a study of the phase diagram of Pu and PuCl₃ found no lower chloride (Los Alamos report LADC-5728).", "The moments on plutonium are the spins alone, without the orbital moment, which opposes the spin and is usually as large or larger. The real moments on plutonium, and their order, may be quite different, and in many such metals they vanish. With five 5f electrons plutonium's real moment is about 1 μB at most, and with six it is zero, so a larger spin here doesn't mean a larger real moment.", "Without a U, r²SCAN+rVV10 can turn an insulating oxide or halide with moments into a metal.", "r²SCAN+rVV10 can give a metal moments that are too large, or that the real one lacks, and can choose the wrong order."], "caution": "Some of these results are doubtful; see the notes after them.", "structure": {"cell": {"a": 8.44, "c": 5.893}, "sites": [["Pu", "3d", 0.1682, 0.8318, 0], ["Br", "1a", 0, 0, 0.2831], ["Cl", "1b", "1/3", "2/3", 0.7487], ["Cl", "3d", 0.4867, 0.5133, 0.2457], ["Cl", "3d", 0.843, 0.157, 0.7678]], "relaxed_in": "r²SCAN+rVV10", "starting_structure": "a calculated one from the Alexandria database"}, "values": {"magnetic_order": "ferromagnetic", "kind_of_order_is_decided_in_this_method": false, "net_moment_μB_per_formula_unit": 16.0, "magnetisation_T": 0.51, "site_moments_μB": {"Pu": 4.96, "Br": -0.03}, "spin_polarisation_at_fermi_level_percent": 100, "whole_band_gap_of_the_insulating_spin_eV": 5.62, "with_spin_orbit": {"sizes_of_spin_moments_μB": {"Pu": 4.8}, "net_spin_moment_μB_per_formula_unit": 15.57}, "without_it_on_the_same_k_points": {"sizes_of_spin_moments_μB": {"Pu": 4.96}, "net_spin_moment_μB_per_formula_unit": 16.0}, "list_of_orders": [{"order": "spins opposed in none of the Pu–Pu pairs at 4.18 Å, 2/3 at 4.25 Å and all at 5.87 Å", "energy_meV_per_magnetic_atom": -2.9}, {"order": "spins opposed in none of the Pu–Pu pairs at 4.18 Å, 2/3 at 4.25 Å and none at 5.87 Å", "energy_meV_per_magnetic_atom": -1.5}, {"order": "spins opposed in 2/3 of the Pu–Pu pairs at 4.18 Å, none at 4.25 Å and all at 5.87 Å", "energy_meV_per_magnetic_atom": -1.5}, {"order": "spins opposed in 2/3 of the Pu–Pu pairs at 4.18 Å, none at 4.25 Å and none at 5.87 Å", "energy_meV_per_magnetic_atom": -1.5}, {"order": "parallel spins", "energy_meV_per_magnetic_atom": 0}]}, "ground_state": {"method": "r²SCAN+rVV10", "program": "dft", "energy_above_hull_meV_per_atom": 126}, "notes_on_the_results": {"notes": ["By their coarse meshes of k-points, the list's energies can be several meV off.", "The magnetic order is undecided, since the lowest states are too close to rank with confidence. One of them has opposed spins and no net moment, and the values are for another.", "This is the lowest state found from 14 collinear starts. The list's distances and energies, per Pu, are from rougher runs with fewer k-points, on the structure to which parallel spins first relaxed. With the two compared states relaxed and with the full k-points, the best other state (spins opposed in 2/3 of the pairs at 4.18 Å, none at 4.25 Å and all at 5.87 Å) lies 1.7 meV per Pu higher. The list leaves out further states, from +0.6 up.", "Parallel spins gain 15.8 meV per Pu by a distortion that changes the crystal's symmetry, to which an opposed order led, and the comparison allows for that. Much of that gain may come from another filling of the f orbitals, and not from the atoms' moves.", "A distortion to a lower symmetry strains the crystal by up to 1.0% and shifts atoms by up to 0.04 Å, which is averaged out in the structure that is given.", "The ground state's Fermi level lies less than 0.1 eV above a gap of about 0.6 eV, with 1 electron between them for every 11 atoms. It is a half-metal, with its gap in the minority spin. DFT can miss strong correlation in the 5f bands of plutonium, so the real states at the Fermi level may be quite different."]}}